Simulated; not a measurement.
{"formula": "CuAuGa2O4", "space_group": "P-6m2", "property": "point defect", "of": {"defect": "Au on Cu's site"}, "method": {"name": "HSE06 supercell at one k-point, with the atoms held where r²SCAN left them after a search in PBEsol, and corrected for its size", "program": "VASP 6.6.1, with our DFT code for the band gap and the permittivities, and pydefect 0.10.1 for the correction"}, "notes": ["Charges from +2 to −2 were calculated, in a supercell of 96 atoms whose images lie 10.3 Å apart. There, at one mean-value k-point, away from Γ, VASP relaxed twelve defect structures with PBEsol, and then, with r²SCAN, the best at each charge that the defect held. A relaxation stops, often at its first step in the second functional, once it is predicted to gain under 4 meV more in the first or 8 meV in the second, and that gain is counted. One that runs out of steps may have up to 50 meV left. The size correction (after Kumagai and Oba) uses a static permittivity of 8.1 to 12.3 by axis.", "VASP then ran HSE06 on one of the defect's structures and on the perfect cell, with the atoms held. Those are the states that were stable in r²SCAN or might become so, with any other spin that lay lowest in PBEsol but that neither of the two could hold, and the hybrid hasn't tested any other charge. The valence-band top is the perfect cell's highest level, moved by r²SCAN's step from its k-point to the true top, and the gap of 1.5 eV is HSE06's by our DFT code. These values leave out spin–orbit coupling, which narrows the ground state's gap by 0.09 eV.", "Where Au has a partly filled d or f shell, its levels are less sure, since its structures and spins come from semilocal functionals, and a hybrid too can misplace such a shell.", "An electron that might trap itself beside it wasn't sought. Only the nearest neighbours are listed, so longer bonds may be left out.", "The remaining notes are on the crystal's structure and ground state.", "r²SCAN binds monovalent Cu in oxides too weakly against divalent Cu and the metal, by about 0.1 eV for each Cu atom in our test against measurement. So it makes Cu₂O unstable against CuO and Cu, though the real one is stable.", "r²SCAN puts Cu's and Ag's filled d levels too high, so such a compound's gap is typically 0.8 to 1.5 eV too narrow, and can close."], "values": {"host_band_gap_eV": 1.49, "stable_charges": [0], "transition_levels": []}, "structure": {"cell": {"a": 2.986, "c": 11.879}, "sites": [["Cu", "1a", 0, 0, 0], ["Au", "1d", "1/3", "2/3", 0.5], ["Ga", "2i", "2/3", "1/3", 0.2402], ["O", "2g", 0, 0, 0.1556], ["O", "2h", "1/3", "2/3", 0.3236]], "relaxed_in": "r²SCAN", "starting_structure": "a calculated one from the Open Quantum Materials Database"}, "ground_state": {"method": "r²SCAN", "program": "our DFT code", "energy_above_hull_meV_per_atom": 77, "magnetic_order": "none"}, "notes_on_the_results": {"notes": ["The defect is neutral at every Fermi level, with no level found in the gap. No positive state was found to be stable in the gap. No negative state was found to be stable in the gap.", "Counting from the valence-band top, the study from r²SCAN's energies, in the same gap, has no level in the gap.", "At a charge of 0, it has 2 O at 1.98 Å, where Cu had 2 O at 1.85 Å."], "on_the_method": {"known_error": "This sort of defect wasn't checked systematically, but donors' levels deeper than 0.1 eV were 0.3 eV from measured ones on average, and anion vacancies' 0.5 eV."}}, "run_times": {"this_property": ["Our DFT code, r²SCAN single point (8 atoms, 128 k-points): 10 s on 4 vCPUs (Intel Xeon).", "Our DFT code, HSE06 single point with band energies (8 atoms, 243 k-points, bands at 2 k-points): 48 s on 16 vCPUs (Intel Xeon).", "Our DFT code, r²SCAN single point with band energies (8 atoms, 300 k-points, bands at 4 k-points): 9 s on 4 vCPUs (Intel Xeon).", "Our DFT code, r²SCAN DFPT Γ-point phonons, permittivity and Born charges with their ground state (8 atoms, 243 k-points, further k-points of its own for the field's response): 52 s on 16 vCPUs (Intel Xeon).", "pydefect, finite-size charge corrections, 10 runs: 2 to 4 s each on 4 vCPUs (Intel Xeon), summing to 25 s.", "Its runs, timed or not, include those on the perfect crystal, and the semilocal search for the defect's structures."]}}